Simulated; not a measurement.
{"formula": "Na6CoCl8", "space_group": "R-3m", "property": "Bader charges", "method": {"name": "r²SCAN+U (U = 2.3 eV on Co), with Bader's analysis of the density", "program": "our DFT code", "known_error": "In our tests on over 100 crystals, our DFT code's and VASP's mean charges of an element differed by 0.01 e in the median, and by about 0.3 e at most, in perchlorates, where our DFT code's match a calculation with all the electrons."}, "notes": ["Sites are numbered by element in the order of the structure's list, and are given only where an element's atoms differ by 0.05 e or more.", "A Bader charge is not an oxidation state: in a salt it's usually smaller, and in an alloy it also counts how the atoms share the space.", "Our own script averages the atoms' charges, and gives any maximum of the density on a bond between two like atoms of a non-metal or metalloid to those atoms.", "The remaining notes are on the crystal's structure and ground state.", "In our tests on five chlorides and bromides, the gap in r²SCAN with a U was up to 1.5 eV too narrow.", "r²SCAN+U can choose the wrong magnetic order, or give one to a crystal that really has none.", "With a U, an order of the d orbitals can distort a crystal far more than it really does."], "caution": "The crystal's structure or ground state is in some doubt; see the notes after the results.", "structure": {"cell": {"a": 7.878, "c": 19.206}, "sites": [["Na", "9d", 0.5, 0, 0.5], ["Na", "9e", 0.5, 0, 0], ["Co", "3a", 0, 0, 0], ["Cl", "6c", 0, 0, 0.2499], ["Cl", "18h", 0.1497, 0.8503, 0.0745]], "relaxed_in": "r²SCAN+U (U = 2.3 eV on Co)", "starting_structure": "a calculated one, made by putting other elements into a structure from the Materials Project or the Crystallography Open Database and relaxing it with the learned potential PET-OMat"}, "values": {"mean_charges_e": {"Na": 0.88, "Co": 1.28, "Cl": -0.82}, "charges_of_unlike_sites_e": {"Cl1": -0.88, "Cl2": -0.8}, "mean_basin_volumes_Å3": {"Na": 9.2, "Co": 10.9, "Cl": 33.8}}, "ground_state": {"method": "r²SCAN+U", "program": "our DFT code", "energy_above_hull_meV_per_atom": 2, "magnetic_order": "antiferromagnetic", "kind_of_order_is_decided_in_this_method": false}, "notes_on_the_results": {"notes": ["The basins leave out 2% of the cell, where the density is under 0.001 electrons per bohr³.", "The remaining notes are on the crystal's structure and ground state.", "The crystal's structure is within 0.1 Å of space group Fm-3m.", "The crystal's relaxation began in space group Fm-3m with 15 atoms in the primitive cell, and didn't keep that symmetry.", "The magnetic order is undecided, since the lowest states are too close to rank with confidence. The spins lie 7.9 Å or more apart and hardly couple, so they would be paramagnetic at all but the lowest temperatures."]}, "run_times": {"this_property": ["Our DFT code, r²SCAN+U single point with Bader charges (30 atoms, 64 k-points, spin-polarised): 48 s on 16 vCPUs (AMD EPYC)."]}}